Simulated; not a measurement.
{"property": "capture of carriers at a defect's level", "host": "wurtzite AlN", "formula": "AlN", "space_group": "P6_3mc", "defect": "Ga on a site of Al next to Li on a site of Al", "symbol": "Ga_Al–Li_Al", "level": "(+1/0)", "series": ["Capture at the levels of Ga_Al–Li_Al in wurtzite AlN", "Capture at the (+1/0) level of Ga_Al in wurtzite AlN, alone and with a neighbouring defect", "Capture at the (+1/0) level of Li_Al in wurtzite AlN, alone and with a neighbouring defect"], "method": "Every value is calculated by DFT, and not measured, in our plane-wave PAW DFT code. Each is under its method's name: the screened hybrid HSE06; DD-r²SCAN, which is r²SCAN with a share of 1/ε∞ = 0.236 of unscreened exact exchange; the middle-range hybrid HISS; or plain r²SCAN, whose gap is too narrow. The cell has 160 sites, on r²SCAN's lattice, with one mean-value k-point and smooth cutoffs centred on 480 eV (HSE06 and HISS) and 510 eV (DD-r²SCAN and r²SCAN). Each charge's start came from a search of many sites, shapes and spins in r²SCAN and HSE06, on an earlier build. HSE06 relaxed those starts. To find two states that a downhill path joins, one charge's structure is then given the other charge and relaxed. Each method relaxed both states at those spins, and followed each along the line through the minima, with closed shells kept unpolarised. Lower electronic states were searched for at both minima's structures, and not at the other points. The points take a looser SCF tolerance than the default, which moved a test's energy by under 0.2 meV. Where the carrier leaves its orbital on the defect, the difference of the two curves is extended as a straight line. Levels have Kumagai and Oba's correction (Phys. Rev. B 89, 195205), and count from that method's own band edges. The ions beyond the cell are added, as a second vibration that a point charge displaces, to the relaxation energies, Huang–Rhys factors, light, barriers and cross-sections. Cross-sections follow Alkauskas, Yan and Van de Walle (Phys. Rev. B 90, 075202), on each method's anharmonic curves. All take HSE06's electron–phonon coupling with the bands within 26 meV of the edge, uncorrected for the cell's charge, and a point charge's Sommerfeld factor at HSE06's harmonic mean mass. That analysis is by our own code. There is no spin–orbit coupling, dispersion term, vibrational entropy or narrowing of the gap by vibrations.", "lab_check": {"result": "This kind missed most of the marks that were set before it was compared with measurements. Only its levels passed. The figures are HSE06's, mostly for Si, Ge and GaN, and no gate oxide or silicon nitride was checked.", "levels": "Passed in HSE06 and DD-r²SCAN, and missed in the other two. 55 of 57 were found, and missed by 0.13 eV on average (10% of the gap), and by up to 0.67. DD-r²SCAN's missed by 0.13, HISS's by 0.18 and r²SCAN's by 0.28. Differences within a host missed by 0.14 eV, which is 90% of their mean size, though those over 0.2 eV had the right sign in 93% of pairs. The only three in oxides (Ga₂O₃ and ZnO) were all about 0.4 eV too shallow (34 to 71% of their depth). HSE06's gaps of GaN and AlN are 8% too narrow, and the other hybrids' 5 to 16% too wide. Oxides' gaps may be further off.", "relaxation_energies": "Missed. 20 were too large by 0.17 eV on average (53% of the measured mean), as an offset and not a factor, and the other hybrids' were larger still. In GaN about 0.07 eV of that comes from how the measured ones are defined. Changes within a host were good to 28%, and those over 0.1 eV had the right sign in 96% of pairs. Ten phonon energies were 37% too low, largely as they leave out the ions beyond the cell.", "light": "Missed. All 16 energies were too low, by 0.45 eV on average (17%; DD-r²SCAN's missed by 12% and HISS's by 11%) and by up to 1.3 in ZnO, though changes over 0.2 eV within a host all had the right sign. Ten widths in GaN were within 11% on average, but their order was unreliable.", "cross_sections": "Missed badly. 30 of 44 got a value. The 16 that release under three times their relaxation energy were off by a median factor of 10, and by up to 10⁵. The other 14 were off by a median factor of about 6,000, and by up to 10¹⁰ or more, nearly all too low, as were all 7 at attractive centres.", "barriers": "Missed. The cross-sections' own had a value for only 11, which missed by 0.02 eV on average, or as much as their size. Of the 16 classical barriers on the curves, 8 were under 0.1 eV, and the rest were 0.12 to 2.3 eV. So a high barrier or a small cross-section here doesn't show that the real capture is slow."}, "known_error": "A random sample, of 69 levels of 25 defects, was repeated in HSE06 in a cell about twice as large, at one k-point. In gaps over 2 eV the levels moved by 0.3% of the gap on average, the relaxation energies by 1.5% of their mean and the barriers by 5% of theirs. In narrower gaps those were 1.3%, 7% and 27%, the last mostly in a few cases. Cross-sections typically moved under twofold, but at worst by over 10⁵ (in Ge). By the later, fuller set of those repeats, about one in nine distances between the minima, and one in seven Huang–Rhys factors, moved by 10% or more. Searching 26 crossings in all coordinates changed their barriers by about 20% of their mean, and lowered 5 by over 0.1 eV. In a small cell, VASP's HSE06 repeated 172 sums of the two relaxation energies to 0.3% of their mean in the wider gaps, and to 0.5% in the narrower. In one more it ended in another electronic state, and was 55% higher. A barrier that rests on an extended curve is rough. Searching 61 defects again, with three times the random moves, found a lower state at 7 of their 183 stable charges (4%).", "definitions": "Q is the mass-weighted distance along the straight line from the higher charge's minimum (x = 0) to the lower's (x = 1). A charge's relaxation energy is its energy at the other's structure above its own minimum. Its phonon energy is from the cell's curvature along Q about that minimum, and its Huang–Rhys factor counts the phonons in its relaxation. A barrier on the curves is the least classical energy at which the two states meet, with the carrier at its band's edge. Tunnelling or a crossing off the line can make a real activation energy far lower, and a repulsive centre's field adds to it. Marcus's is (released − λ)²/4λ, for the mean relaxation energy λ, where the two are within twofold. A capture is inverted if it releases more than the final charge's relaxation energy. Light's energies are vertical ones, between the level and that band's edge. They're given where they lie in the gap and both charges keep the carrier on the defect, and don't show that it glows. A width is at half height, for a Gaussian. It takes one vibration along the line for all those in the cell, and so is narrower than they would give wherever soft and stiff ones both take part. A cross-section is for direct capture by many phonons alone, into one final structure, and is the coefficient over √(3kT/m), with the density-of-states mass. It leaves out capture through excited or hydrogen-like states, other vibrations, Auger capture and light, so a real one can be far larger. The carrier is taken to be in its band, though many oxides trap holes by themselves. A host's atom between the sites, with an empty site beside it, has sometimes just swung aside by about 1 Å, with its bonds whole. A small v is a vacancy.", "notes_with_values_in_HSE06_unless_they_name_another_method": ["Some of these results are doubtful; see the notes after them."], "band_gap_eV": {"HSE06": 5.59, "DD-r²SCAN": 6.65, "HISS": 6.62, "r²SCAN": 4.91}, "level_above_valence_band_eV": {"HSE06": 0.52, "DD-r²SCAN": 1.03, "HISS": 0.94, "r²SCAN": 0.05}, "distance_between_the_minima_u½Å": {"HSE06": 1.26, "DD-r²SCAN": 1.33, "HISS": 1.36, "r²SCAN": 1.14}, "longest_move_of_an_atom_Å": {"HSE06": 0.19, "DD-r²SCAN": 0.18, "HISS": 0.17, "r²SCAN": 0.12}, "part_of_each_relaxation_energy_from_ions_beyond_the_cell_eV": 0.2, "states": [{"charge": 1, "net_spin_μB": 3, "structure_in_HSE06": "One Li lies on a 4-fold site of Al, with 4 N at 2.01 to 2.10 Å. One Ga lies on a 4-fold site of Al, with 4 N at 1.92 to 1.96 Å. Those two atoms are 3.05 Å apart.", "relaxation_is_a_rough_one_from_an_extended_curve_in": "r²SCAN", "relaxation_energy_eV": {"HSE06": 0.63, "DD-r²SCAN": 0.79, "HISS": 0.93, "r²SCAN": 0.45}, "phonon_energy_meV": {"HSE06": 52, "DD-r²SCAN": 55, "HISS": 57, "r²SCAN": 42}, "Huang_Rhys_factor": {"HSE06": 10.0, "DD-r²SCAN": 12.0, "HISS": 15.0, "r²SCAN": 7.8}}, {"charge": 0, "net_spin_μB": 2, "structure_in_HSE06": "One Li lies on a 4-fold site of Al, with 4 N at 1.89 to 2.22 Å. One Ga lies on a 4-fold site of Al, with 4 N at 1.92 to 1.95 Å. Those two atoms are 3.19 Å apart.", "relaxation_energy_eV": {"HSE06": 0.72, "DD-r²SCAN": 0.89, "HISS": 0.99, "r²SCAN": 0.54}, "phonon_energy_meV": {"HSE06": 59, "DD-r²SCAN": 61, "HISS": 63, "r²SCAN": 52}, "Huang_Rhys_factor": {"HSE06": 11.0, "DD-r²SCAN": 13.0, "HISS": 14.0, "r²SCAN": 8.3}}], "electron_capture": {"reaction": "Ga_Al–Li_Al(+1) + e⁻ → Ga_Al–Li_Al(0)", "centre": "attractive", "energy_released_eV": {"HSE06": 5.08, "DD-r²SCAN": 5.62, "HISS": 5.68, "r²SCAN": 4.85}, "barrier_rests_on_an_extended_curve_in": "HSE06, DD-r²SCAN, HISS and r²SCAN", "barrier_on_the_curves_eV": {"HSE06": "over 2.5", "DD-r²SCAN": "over 2.5", "HISS": "over 2.5", "r²SCAN": "over 2.5"}, "Marcus's_barrier_eV": {"HSE06": "over 2.5", "DD-r²SCAN": "over 2.5", "HISS": "over 2.5", "r²SCAN": "over 2.5"}, "emitted_light_eV": {"HSE06": 4.35, "DD-r²SCAN": 4.73, "HISS": 4.69, "r²SCAN": 4.32}, "its_width_at_0_K_eV": {"DD-r²SCAN": 0.51, "HISS": 0.6}, "absorbed_light_that_frees_the_carrier_eV": {"DD-r²SCAN": 6.41, "HISS": 6.61}, "doubts_on_the_cross_section": "In HSE06 the capture releases over three times its relaxation energy, where one vibration gives far too little, and other routes usually take over. An attractive centre often captures much faster through its hydrogen-like states.", "direct_multiphonon_cross_section_at_300_K_cm²": {"HSE06": "under 1e-24", "DD-r²SCAN": "under 1e-24", "HISS": "under 1e-24", "r²SCAN": "under 1e-24"}, "in_HSE06": {"coupling_eV_per_u½Å": 0.0052, "coupling_taken_at": "Ga_Al–Li_Al(0)", "Sommerfeld_factor_at_300_K": 11.0}}, "hole_capture": {"reaction": "Ga_Al–Li_Al(0) + h⁺ → Ga_Al–Li_Al(+1)", "centre": "neutral", "energy_released_eV": {"HSE06": 0.52, "DD-r²SCAN": 1.03, "HISS": 0.94, "r²SCAN": 0.05}, "barrier_on_the_curves_eV": {"HSE06": 0.01, "DD-r²SCAN": 0.05, "HISS": 0.0}, "Marcus's_barrier_eV": {"HSE06": 0.01, "DD-r²SCAN": 0.01, "HISS": 0.0, "r²SCAN": 0.1}, "emitted_light_eV": {"DD-r²SCAN": 0.24}, "absorbed_light_that_frees_the_carrier_eV": {"HSE06": 1.24, "DD-r²SCAN": 1.92, "HISS": 1.93, "r²SCAN": 0.59}, "doubts_on_the_cross_section": "The coupling was taken at a minimum beyond the stretch over which the curves follow one orbital, so it may be another orbital's.", "direct_multiphonon_cross_section_at_300_K_cm²": {"HSE06": 1.9e-14, "DD-r²SCAN": 1.1e-14, "HISS": 2e-14, "r²SCAN": 5.5e-16}, "its_range_among_the_hybrids_in_decades": 0.3, "in_HSE06": {"coupling_eV_per_u½Å": 0.064, "coupling_taken_at": "Ga_Al–Li_Al(+1)", "Sommerfeld_factor_at_300_K": 1.0, "coefficient_at_300_K_cm³_per_s": 1.8e-07, "cross_section_cm²": {"150 K": 2.9e-14, "450 K": 1.5e-14}, "its_activation_energy_near_300_K_eV": -0.02}}, "agreement_between_methods": {"the_level_lies": {"in the gap's lower half": "HSE06, DD-r²SCAN, HISS and r²SCAN"}, "the_lower_barrier_on_the_curves_is": {"the hole's": "HSE06, DD-r²SCAN, HISS and r²SCAN"}, "the_electron's_capture_is": {"inverted": "HSE06, DD-r²SCAN, HISS and r²SCAN"}, "the_hole's_capture_is": {"not inverted": "HSE06 and r²SCAN", "inverted": "DD-r²SCAN and HISS"}, "range_of_λ_among_the_hybrids_as_percent_of_its_mean": 34}, "atoms_in_HSE06": {"orbital_that_takes_the_carrier": "By Löwdin's projections at x = 0.5 and one k-point, which can make like atoms differ, it has 53% on N6 (mostly p) and 17% on N5 (mostly p), and 4% on the half of the atoms that is furthest from the defect.", "bonds_and_near_distances_that_change_most_Å_from_+1_to_0": ["N6–Li1 2.093 → 1.891", "N7–Li1 2.098 → 2.222", "N4–Li1 2.078 → 2.194", "Al1–N6 1.919 → 1.834", "N5–Li1 2.010 → 1.946", "Al2–N6 1.894 → 1.833"], "columns": "atom | place at x = 0, in Å from the defect's middle | move to x = 1, in Å | moments at x = 0 and 1, in μB | Bader charges likewise", "nearest_atoms": ["Li1 | -0.78 -0.45 1.23 | -0.12 0.07 0.14 | 0.08 0.04 | 0.88 0.87", "Ga1 | 0.78 0.45 -1.23 | -0.02 0.00 0.00 | 0.03 0.02 | 1.69 1.69", "N1 | -0.82 -0.47 -1.77 | -0.01 0.00 -0.02 | 0.02 0.01 | -2.27 -2.26", "N2 | 2.37 -0.48 -1.79 | 0.00 0.00 -0.01 | 0.02 0.01 | -2.26 -2.27", "N3 | 0.77 2.29 -1.79 | 0.00 0.00 -0.01 | 0.02 0.01 | -2.26 -2.27", "N4 | 0.96 0.56 0.72 | 0.01 0.00 -0.01 | 0.64 0.66 | -1.70 -1.67", "N5 | -0.77 -0.45 3.24 | 0.02 -0.01 0.06 | 0.22 0.10 | -2.28 -2.38", "N6 | -2.52 0.56 0.65 | 0.10 -0.06 0.03 | 0.65 0.04 | -1.85 -2.43", "N7 | -0.78 -2.47 0.65 | 0.00 -0.01 -0.01 | 0.65 0.67 | -1.84 -1.82", "Al1 | -2.35 0.46 -1.26 | 0.00 0.00 0.11 | 0.03 0.00 | 2.48 2.48", "Al2 | -3.94 -0.48 1.34 | 0.07 0.05 -0.04 | 0.03 0.00 | 2.48 2.48"]}, "curves_in_HSE06": {"columns": "x | Q in u½Å | the cell's energy in eV above its own minimum, of Ga_Al–Li_Al(+1) | of Ga_Al–Li_Al(0). Brackets mark a point that the curve leaves out, as one charge's electrons are changing their state there or before it, and a dash one that wasn't obtained.", "points": ["-2.28 | -2.87 | 2.574 | –", "-1.65 | -2.08 | 1.389 | –", "-1.07 | -1.35 | 0.596 | (1.259)", "-0.53 | -0.67 | 0.145 | (0.808)", "0.00 | 0.00 | 0.000 | (0.525)", "0.25 | 0.32 | 0.032 | 0.341", "0.50 | 0.63 | 0.124 | 0.160", "0.75 | 0.95 | 0.265 | 0.041", "1.00 | 1.26 | 0.434 | 0.000", "1.46 | 1.85 | (0.786) | 0.150", "1.92 | 2.43 | (1.313) | 0.611", "2.38 | 3.01 | – | 1.409", "2.86 | 3.61 | – | 2.606"]}, "host_crystal": {"primitive_cell_Å": ["3.1071 0.0000 0.0000", "-1.5536 2.6908 0.0000", "0.0000 0.0000 4.9789"], "supercell_matrix": [[-4, 0, 0], [1, -2, 2], [2, 5, 0]], "nearest_image_Å": 12.4, "means_over_directions_in_r²SCAN": {"optical_permittivity": 4.24, "static_permittivity": 8.23, "mean_longitudinal_optical_phonon_meV": 113}, "masses_of_one_band_and_valley_in_HSE06": {"electron": {"density_of_states": 0.3, "harmonic_mean": 0.3}, "hole": {"density_of_states": 1.6, "harmonic_mean": 0.64}}}, "notes_on_the_results": {"notes_with_values_in_HSE06_unless_they_name_another_method": ["In the search for starts Ga_Al–Li_Al(+1) had another spin within 0.1 eV, so its spin is undecided.", "This Ga_Al–Li_Al(0) lies 0.06 eV above the lowest that was found at that charge. The level between the two charges' lowest states is at 0.46 eV from the valence band's edge.", "In HSE06 and r²SCAN the carrier changes its orbital on the defect between the minima. The curves keep to one orbital, so barriers beyond that change are less sure.", "In DD-r²SCAN the carrier moves to other atoms on the way to the valence band, and the curves follow it. Its first orbital might give a lower barrier."]}, "run_times": ["HSE06 relaxation and search for lower electronic states in our DFT code, 3 runs (160 atoms): 24 to 27 s each on one H100.", "HSE06 in our DFT code: both charges' relaxations, the points of both curves, and the searches for lower electronic states (160 atoms): 138 s on one H100.", "HSE06 relaxation of the perfect supercell, and band edges in the primitive cell, in our DFT code (160 atoms): 16 s on one H200.", "HSE06 electron–phonon couplings with the band edges in our DFT code (160 atoms): 106 s on one H100.", "DD-r²SCAN in our DFT code: both charges' relaxations, the points of both curves, and the searches for lower electronic states (160 atoms): 260 s on one H100.", "DD-r²SCAN relaxation of the perfect supercell, and band edges in the primitive cell, in our DFT code (160 atoms): 17 s on one H200.", "HISS in our DFT code: both charges' relaxations, the points of both curves, and the searches for lower electronic states (160 atoms): 207 s on one H100.", "HISS relaxation of the perfect supercell, and band edges in the primitive cell, in our DFT code (160 atoms): 34 s on one H200.", "r²SCAN in our DFT code: both charges' relaxations, the points of both curves, and the searches for lower electronic states (160 atoms): 645 s on 32 vCPUs (AMD EPYC 9755).", "r²SCAN relaxation of the perfect supercell, and band edges in the primitive cell, in our DFT code (160 atoms): 12 s on one H200."]}